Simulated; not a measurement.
{"formula": "RbMoH2Cl8", "space_group": "P-1", "property": "electric field gradients and quadrupole couplings", "method": {"name": "r²SCAN+U+rVV10 (U = 2.7 eV on Mo)", "program": "dft", "known_error": "In our tests on 74 crystals, none a known magnet or with a U, 83 quadrupole couplings lay typically 10% from the measured ones, but small ones can be far off, and in four salts with nearly degenerate d orbitals Fe's Mössbauer splittings were mostly 1.6 to 3 times too large."}, "notes": ["The gradients are for atoms at rest. Vzz is the tensor's principal value of largest size. A coupling is the size of eQVzz/h, for the isotope's tabulated quadrupole moment Q (Stone, IAEA, INDC(NDS)-0833, 2021). A site's number counts its element's sites in the structure's order.", "The gradients are those of the magnetic state, whose order, uneven filling of the orbitals or slight distortion can give a site a gradient or an asymmetry that the structure's symmetry forbids. Where it makes a site's atoms differ, the largest is given. An NQR line leaves out the hyperfine field of that order, which would split it.", "Our tests had no ²H.", "The remaining notes are on the crystal's structure and ground state.", "r²SCAN+U+rVV10 can choose the wrong magnetic order, or give one to a crystal that really has none."], "caution": "The crystal's structure or ground state is in some doubt; see the notes after the results.", "values": {"sites": {"Rb": {"Vzz_1e21_V_per_m2": 4.25, "asymmetry": 0.76, "isotope": "87Rb", "quadrupole_coupling_size_MHz": 13.7, "highest_NQR_line_MHz": 7.5}, "Mo": {"Vzz_1e21_V_per_m2": -13.0, "asymmetry": 0.8, "isotope": "95Mo", "quadrupole_coupling_size_MHz": 6.91, "highest_NQR_line_MHz": 1.89}, "H": {"Vzz_1e21_V_per_m2": 2.19, "asymmetry": 0.01, "isotope": "2H", "quadrupole_coupling_size_MHz": 0.151, "highest_NQR_line_MHz": 0.114}, "Cl1": {"Vzz_1e21_V_per_m2": 12.4, "asymmetry": 0.52, "Vzz_axis": "towards a neighbouring Mo", "isotope": "35Cl", "quadrupole_coupling_size_MHz": 24.4, "highest_NQR_line_MHz": 12.7}, "Cl2": {"Vzz_1e21_V_per_m2": 11.0, "asymmetry": 0.33, "Vzz_axis": "towards a neighbouring Mo", "isotope": "35Cl", "quadrupole_coupling_size_MHz": 21.8, "highest_NQR_line_MHz": 11.1}, "Cl3": {"Vzz_1e21_V_per_m2": 10.4, "asymmetry": 0.21, "Vzz_axis": "towards a neighbouring Mo", "isotope": "35Cl", "quadrupole_coupling_size_MHz": 20.6, "highest_NQR_line_MHz": 10.4}, "Cl4": {"Vzz_1e21_V_per_m2": 28.8, "asymmetry": 0.06, "Vzz_axis": "towards a neighbouring H", "isotope": "35Cl", "quadrupole_coupling_size_MHz": 56.8, "highest_NQR_line_MHz": 28.4}}}, "structure": {"cell": {"a": 6.041, "b": 6.107, "c": 8.87, "alpha": 77.76, "beta": 76.92, "gamma": 77.62}, "sites": [["Rb", "1a", 0, 0, 0], ["Mo", "1b", 0, 0, 0.5], ["H", "2i", 0.4771, 0.7027, 0.2738], ["Cl", "2i", 0.177, 0.2043, 0.2632], ["Cl", "2i", 0.073, 0.2564, 0.6357], ["Cl", "2i", 0.355, 0.7677, 0.526], ["Cl", "2i", 0.5346, 0.6892, 0.1248]], "relaxed_in": "r²SCAN+U+rVV10 (U = 2.7 eV on Mo)", "starting_structure": "a calculated one from the Alexandria database"}, "ground_state": {"method": "r²SCAN+U+rVV10", "program": "dft", "energy_above_hull_meV_per_atom": 32, "magnetic_order": "ferromagnetic", "kind_of_order_is_decided_in_this_method": false}, "notes_on_the_results": {"notes": ["By Löwdin's projections, Cl1's p orbital along the axis of Vzz holds 1.67 electrons, and the two across it 1.87 each on average; Cl2's p orbital along the axis of Vzz holds 1.67 electrons, and the two across it 1.85 each on average; Cl4's p orbital along the axis of Vzz holds 1.41 electrons, and the two across it 1.98 each on average. These counts move charge from anions to cations, so they compare only between sites with like neighbours, and to about 0.03 electron. In our tests such counts followed large changes of a gradient, but not always those of about 10%.", "The remaining notes are on the crystal's structure and ground state.", "The crystal's relaxation moved far from the starting structure.", "The magnetic order is undecided, since the lowest states are too close to rank with confidence.", "The electrons with a U may settle in several states, and this is the lowest that a search found in this cell.", "The gap in r²SCAN+U+rVV10 may be too narrow, but a U on Mo or W can also open a gap in a crystal that is really a metal."]}, "run_times": {"this_property": ["r²SCAN+U+rVV10 single point with electric field gradients (12 atoms, 144 k-points, spin-polarised): 51 s on 16 vCPUs (Intel Xeon).", "r²SCAN+U+rVV10 single point (12 atoms, 144 k-points, spin-polarised): 63 s on 16 vCPUs (Intel Xeon).", "Together these used 30 vCPU-minutes."]}}